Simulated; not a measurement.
{"series": "Monolayers with Al on the site of a cation beside O on the site of an anion", "what_changes": "the host", "about": "These values are gathered from the members' own records, and the series may have further members that aren't given here. A pair of members is compared in the methods that have both. The methods disagree on it if two put it in opposite orders, each by more than any stated margin, and it's otherwise too close to tell if one is within that margin. Signs are counted likewise. A percentage is null where the mean size is within the margin. Agreement between methods doesn't show that they're right.", "quantities": [{"quantity": "the neutral defect's formation energy, with every element from its own phase, in eV", "methods_and_checks": ["Plane-wave DFT, of single defects or pairs in free-standing monolayers, in cells of 72 to 252 sites at Γ, with no spin–orbit coupling. Each charge's lowest shape and spin was searched for, and charged cells are corrected to a lone defect. HSE06, r²SCAN+rVV10 and rev-vdW-DF2 are relaxed on their own lattices. The screened hybrid, whose exact exchange follows the sheet's screening, is a single point on HSE06's structure. X_Y is X on a site of Y, v a vacancy, ad an adatom and i an interstitial. The levels missed their lab check, by about 15% of the gap against 12 that were measured on substrates, and ordered those no better than chance. HSE06's type of doping was right in 24 of 26 cases. No formation energy was checked against a measurement."], "members": [{"member": "Al_Mo–O_S in MoS₂", "HSE06": 1.93, "r²SCAN+rVV10": 1.38, "rev-vdW-DF2": 1.46}, {"member": "Al_W–O_Se in WSe₂", "HSE06": 0.79, "r²SCAN+rVV10": 0.19, "rev-vdW-DF2": 0.23}, {"member": "Al_Mo–O_Se in MoSe₂", "HSE06": 1.21, "r²SCAN+rVV10": 0.67, "rev-vdW-DF2": 0.7}, {"member": "Al_Mo–O_Te in MoTe₂", "HSE06": 0.22, "r²SCAN+rVV10": -0.26, "rev-vdW-DF2": -0.24}, {"member": "Al_B–O_N in h-BN", "note": "The defect bends or strains the whole cell, so its energies depend on the cell's size, and a substrate would change them.", "HSE06": 1.36, "r²SCAN+rVV10": 1.16, "rev-vdW-DF2": 1.13}, {"member": "Al_In–O_Se in InSe", "HSE06": -1.66, "r²SCAN+rVV10": -2.02, "rev-vdW-DF2": -2.26}, {"member": "Al_Sn–O_S in SnS₂", "HSE06": -1.85, "r²SCAN+rVV10": -2.01, "rev-vdW-DF2": -2.11}], "agreement": {"margin": 0.1, "all methods": {"on_each_member's_sign": {"agree": 6, "disagree": 1}, "on_each_pair's_order": {"agree": 20, "disagree": 1}}, "r²SCAN+rVV10 against HSE06": {"on_each_member's_sign": {"agree": 6, "disagree": 1}, "on_each_pair's_order": {"agree": 20, "disagree": 0, "too_close_to_tell": 1}, "mean_difference": -0.413, "mean_absolute_difference_as_percent_of_the_mean_size": 32.0, "mean_absolute_difference_in_changes_between_members_as_percent_of_their_mean_size": 12.0}, "rev-vdW-DF2 against HSE06": {"on_each_member's_sign": {"agree": 6, "disagree": 1}, "on_each_pair's_order": {"agree": 20, "disagree": 1}, "mean_difference": -0.441, "mean_absolute_difference_as_percent_of_the_mean_size": 34.3, "mean_absolute_difference_in_changes_between_members_as_percent_of_their_mean_size": 9.6}}}, {"quantity": "the (+1/0) level, in eV above the middle of each method's own gap", "methods_and_checks": ["Plane-wave DFT, of single defects or pairs in free-standing monolayers, in cells of 72 to 252 sites at Γ, with no spin–orbit coupling. Each charge's lowest shape and spin was searched for, and charged cells are corrected to a lone defect. HSE06, r²SCAN+rVV10 and rev-vdW-DF2 are relaxed on their own lattices. The screened hybrid, whose exact exchange follows the sheet's screening, is a single point on HSE06's structure. X_Y is X on a site of Y, v a vacancy, ad an adatom and i an interstitial. The levels missed their lab check, by about 15% of the gap against 12 that were measured on substrates, and ordered those no better than chance. HSE06's type of doping was right in 24 of 26 cases. No formation energy was checked against a measurement."], "members": [{"member": "Al_Mo–O_S in MoS₂", "note": "HSE06's gap is 2.22 eV.", "HSE06": -1.04, "screened hybrid": -0.99, "r²SCAN+rVV10": -0.97, "rev-vdW-DF2": -0.85}, {"member": "Al_W–O_Se in WSe₂", "note": "HSE06's gap is 2.08 eV.", "HSE06": -1.06, "screened hybrid": -1.03, "r²SCAN+rVV10": -0.98, "rev-vdW-DF2": -0.9}, {"member": "Al_Mo–O_Se in MoSe₂", "note": "HSE06's gap is 1.98 eV. At the charge +1, r²SCAN+rVV10 has another shape or spin than HSE06, and rev-vdW-DF2 starts from that.", "HSE06": -1.0, "screened hybrid": -0.95, "r²SCAN+rVV10": -0.91, "rev-vdW-DF2": -0.83}, {"member": "Al_Mo–O_Te in MoTe₂", "note": "HSE06's gap is 1.57 eV.", "HSE06": -0.73, "screened hybrid": -0.72, "r²SCAN+rVV10": -0.69, "rev-vdW-DF2": -0.67}, {"member": "Al_B–O_N in h-BN", "note": "HSE06's gap is 5.67 eV.", "HSE06": -1.12, "screened hybrid": -0.96, "r²SCAN+rVV10": -1.48, "rev-vdW-DF2": -1.24}, {"member": "Al_In–O_Se in InSe", "note": "HSE06's gap is 2.27 eV.", "HSE06": -1.18, "screened hybrid": -1.17, "r²SCAN+rVV10": -1.23, "rev-vdW-DF2": -0.97}, {"member": "Al_Sn–O_S in SnS₂", "note": "HSE06's gap is 2.52 eV. In HSE06 the charge 0 is never the lowest (negative U).", "HSE06": -0.27, "screened hybrid": -0.42, "r²SCAN+rVV10": -0.58, "rev-vdW-DF2": -0.34}], "agreement": {"margin": 0.1, "all methods": {"on_each_member's_sign": {"agree": 7, "disagree": 0}, "on_each_pair's_order": {"agree": 13, "disagree": 1, "too_close_to_tell": 7}}, "screened hybrid against HSE06": {"on_each_member's_sign": {"agree": 7, "disagree": 0}, "on_each_pair's_order": {"agree": 14, "disagree": 0, "too_close_to_tell": 7}, "mean_difference": 0.0229, "mean_absolute_difference_as_percent_of_the_mean_size": 7.2, "mean_absolute_difference_in_changes_between_members_as_percent_of_their_mean_size": 29.4}, "r²SCAN+rVV10 against HSE06": {"on_each_member's_sign": {"agree": 7, "disagree": 0}, "on_each_pair's_order": {"agree": 15, "disagree": 0, "too_close_to_tell": 6}, "mean_difference": -0.0629, "mean_absolute_difference_as_percent_of_the_mean_size": 15.6, "mean_absolute_difference_in_changes_between_members_as_percent_of_their_mean_size": 63.0}, "rev-vdW-DF2 against HSE06": {"on_each_member's_sign": {"agree": 7, "disagree": 0}, "on_each_pair's_order": {"agree": 14, "disagree": 0, "too_close_to_tell": 7}, "mean_difference": 0.0857, "mean_absolute_difference_as_percent_of_the_mean_size": 15.3, "mean_absolute_difference_in_changes_between_members_as_percent_of_their_mean_size": 45.4}}}, {"quantity": "the (0/-1) level, in eV above the middle of each method's own gap", "methods_and_checks": ["Plane-wave DFT, of single defects or pairs in free-standing monolayers, in cells of 72 to 252 sites at Γ, with no spin–orbit coupling. Each charge's lowest shape and spin was searched for, and charged cells are corrected to a lone defect. HSE06, r²SCAN+rVV10 and rev-vdW-DF2 are relaxed on their own lattices. The screened hybrid, whose exact exchange follows the sheet's screening, is a single point on HSE06's structure. X_Y is X on a site of Y, v a vacancy, ad an adatom and i an interstitial. The levels missed their lab check, by about 15% of the gap against 12 that were measured on substrates, and ordered those no better than chance. HSE06's type of doping was right in 24 of 26 cases. No formation energy was checked against a measurement."], "members": [{"member": "Al_Mo–O_S in MoS₂", "note": "HSE06's gap is 2.22 eV.", "HSE06": 0.1, "screened hybrid": 0.11, "r²SCAN+rVV10": 0.09, "rev-vdW-DF2": 0.03}, {"member": "Al_W–O_Se in WSe₂", "note": "HSE06's gap is 2.08 eV.", "HSE06": 0.02, "screened hybrid": 0.04, "r²SCAN+rVV10": 0.05, "rev-vdW-DF2": -0.03}, {"member": "Al_Mo–O_Se in MoSe₂", "note": "HSE06's gap is 1.98 eV.", "HSE06": 0.04, "screened hybrid": 0.06, "r²SCAN+rVV10": 0.06, "rev-vdW-DF2": 0.0}, {"member": "Al_Mo–O_Te in MoTe₂", "note": "HSE06's gap is 1.57 eV. At the charge -1, r²SCAN+rVV10 has another shape or spin than HSE06, and rev-vdW-DF2 starts from that.", "HSE06": 0.0, "screened hybrid": 0.06, "r²SCAN+rVV10": 0.05, "rev-vdW-DF2": 0.0}, {"member": "Al_B–O_N in h-BN", "note": "HSE06's gap is 5.67 eV.", "HSE06": 2.15, "screened hybrid": 2.44, "r²SCAN+rVV10": 1.87, "rev-vdW-DF2": 1.9}, {"member": "Al_In–O_Se in InSe", "note": "No such level was found in or near the gap."}, {"member": "Al_Sn–O_S in SnS₂", "note": "HSE06's gap is 2.52 eV. In HSE06 the charge 0 is never the lowest (negative U).", "HSE06": -0.32, "screened hybrid": -0.32, "r²SCAN+rVV10": -0.35, "rev-vdW-DF2": -0.25}], "agreement": {"margin": 0.1, "all methods": {"on_each_member's_sign": {"agree": 2, "disagree": 0, "too_close_to_tell": 4}, "on_each_pair's_order": {"agree": 9, "disagree": 0, "too_close_to_tell": 6}}, "screened hybrid against HSE06": {"on_each_member's_sign": {"agree": 2, "disagree": 0, "too_close_to_tell": 4}, "on_each_pair's_order": {"agree": 9, "disagree": 0, "too_close_to_tell": 6}, "mean_difference": 0.0667, "mean_absolute_difference_as_percent_of_the_mean_size": 15.2, "mean_absolute_difference_in_changes_between_members_as_percent_of_their_mean_size": 12.6}, "r²SCAN+rVV10 against HSE06": {"on_each_member's_sign": {"agree": 2, "disagree": 0, "too_close_to_tell": 4}, "on_each_pair's_order": {"agree": 9, "disagree": 0, "too_close_to_tell": 6}, "mean_difference": -0.0367, "mean_absolute_difference_as_percent_of_the_mean_size": 16.0, "mean_absolute_difference_in_changes_between_members_as_percent_of_their_mean_size": 14.7}, "rev-vdW-DF2 against HSE06": {"on_each_member's_sign": {"agree": 2, "disagree": 0, "too_close_to_tell": 4}, "on_each_pair's_order": {"agree": 9, "disagree": 0, "too_close_to_tell": 6}, "mean_difference": -0.0567, "mean_absolute_difference_as_percent_of_the_mean_size": 18.3, "mean_absolute_difference_in_changes_between_members_as_percent_of_their_mean_size": 14.4}}}]}